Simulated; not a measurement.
{"series": "A metal's adatom takes a ligand from the terrace and desorbs (the element that it takes: F; the atoms of that element that it already has: 0; its other ligands, which are O atoms: 2; the atoms of that element on the cell's terrace: 9)", "what_changes": "the metal and its face", "about": "These values are gathered from the members' own records, and the series may have further members that aren't given here. A pair of members is compared in the methods that have both. The methods disagree on it if two put it in opposite orders, each by more than any stated margin, and it's otherwise too close to tell if one is within that margin. Signs are counted likewise. A percentage is null where the mean size is within the margin. Agreement between methods doesn't show that they're right.", "quantities": [{"quantity": "the barrier to the ligand's uptake, from the lowest earlier minimum, in eV", "methods_and_checks": ["Plane-wave PAW DFT on slabs in the DFT code, with no zero-point terms. A learned potential proposed the structures, r²SCAN+rVV10 converged them, and any other method is a single point on those. This sort of step hasn't been checked against measurements. In a related check of 14 measured bonds of H, O, Cl and I atoms to metals, r²SCAN+rVV10 overbound by a mean 12% (28% in the four with a halogen), where RPBE erred by 5%. RPBE has no dispersion term, so can put a state that dispersion binds, as it does a large adsorbed molecule, far too high. The methods' agreement is therefore also counted without it. Each member's path starts from just one arrangement. So a difference of several tenths of an eV, or as much as a barrier itself, may only reflect the side from which the ligand comes, or a missed path."], "members": [{"member": "Mo on Mo(110)", "note": "No path was found."}, {"member": "Ru on Ru(0001)", "note": "Its own record lists a doubt. It counts from a form of the surface 0.12 eV below the prepared one. The barrier counts from before a move of 1.3 Å to the path's start, whose own saddle wasn't located. Its path ends 0.38 eV above the lowest adsorbed product found. The record shows the path only as far as its first product. ", "r²SCAN+rVV10": 0.26, "rev-vdW-DF2": 0.54, "RPBE": 0.92}, {"member": "Ru on Ru(10-10)", "note": "Its own record lists a doubt. Its path ends 0.31 eV above the lowest adsorbed product found.", "r²SCAN+rVV10": 0.07, "rev-vdW-DF2": 0.07, "RPBE": 0.04}, {"member": "W on W(110)", "note": "Its own record lists a doubt. It counts from a form of the surface 0.29 eV below the prepared one. One of its adsorbed product's ligands still sits in a hollow of the terrace. Its path ends 0.24 eV above the lowest adsorbed product found.", "r²SCAN+rVV10": 0.98, "rev-vdW-DF2": 0.87, "RPBE": 0.96}], "agreement": {"margin": 0.03, "all methods but RPBE": {"on_each_member's_sign": {"agree": 3, "disagree": 0}, "on_each_pair's_order": {"agree": 3, "disagree": 0}}, "all methods": {"on_each_member's_sign": {"agree": 3, "disagree": 0}, "on_each_pair's_order": {"agree": 3, "disagree": 0}}, "rev-vdW-DF2 against r²SCAN+rVV10": {"on_each_member's_sign": {"agree": 3, "disagree": 0}, "on_each_pair's_order": {"agree": 3, "disagree": 0}, "mean_difference": 0.0567, "mean_absolute_difference_as_percent_of_the_mean_size": 29.8, "mean_absolute_difference_in_changes_between_members_as_percent_of_their_mean_size": 42.9}, "RPBE against r²SCAN+rVV10": {"on_each_member's_sign": {"agree": 3, "disagree": 0}, "on_each_pair's_order": {"agree": 3, "disagree": 0}, "mean_difference": 0.203, "mean_absolute_difference_as_percent_of_the_mean_size": 54.2, "mean_absolute_difference_in_changes_between_members_as_percent_of_their_mean_size": 75.8}}}, {"quantity": "the reaction energy of the ligand's uptake, to the lowest adsorbed product found, in eV", "methods_and_checks": ["Plane-wave PAW DFT on slabs in the DFT code, with no zero-point terms. A learned potential proposed the structures, r²SCAN+rVV10 converged them, and any other method is a single point on those. This sort of step hasn't been checked against measurements. In a related check of 14 measured bonds of H, O, Cl and I atoms to metals, r²SCAN+rVV10 overbound by a mean 12% (28% in the four with a halogen), where RPBE erred by 5%. RPBE has no dispersion term, so can put a state that dispersion binds, as it does a large adsorbed molecule, far too high. The methods' agreement is therefore also counted without it."], "members": [{"member": "Mo on Mo(110)", "note": "No minimum of the adsorbed product was found."}, {"member": "Ru on Ru(0001)", "note": "Its own record lists a doubt. It counts from a form of the surface 0.12 eV below the prepared one.", "r²SCAN+rVV10": -0.48, "rev-vdW-DF2": -0.34, "RPBE": -0.24}, {"member": "Ru on Ru(10-10)", "note": "Its own record lists a doubt.", "r²SCAN+rVV10": -0.28, "rev-vdW-DF2": -0.4, "RPBE": -0.69}, {"member": "W on W(110)", "note": "Its own record lists a doubt. It counts from a form of the surface 0.29 eV below the prepared one. One of its adsorbed product's ligands still sits in a hollow of the terrace.", "r²SCAN+rVV10": -0.36, "rev-vdW-DF2": -0.36, "RPBE": -0.42}], "agreement": {"margin": 0.03, "all methods but RPBE": {"on_each_member's_sign": {"agree": 3, "disagree": 0}, "on_each_pair's_order": {"agree": 0, "disagree": 2, "too_close_to_tell": 1}}, "all methods": {"on_each_member's_sign": {"agree": 3, "disagree": 0}, "on_each_pair's_order": {"agree": 0, "disagree": 3}}, "rev-vdW-DF2 against r²SCAN+rVV10": {"on_each_member's_sign": {"agree": 3, "disagree": 0}, "on_each_pair's_order": {"agree": 0, "disagree": 2, "too_close_to_tell": 1}, "mean_difference": 0.00667, "mean_absolute_difference_as_percent_of_the_mean_size": 23.2, "mean_absolute_difference_in_changes_between_members_as_percent_of_their_mean_size": 130.0}, "RPBE against r²SCAN+rVV10": {"on_each_member's_sign": {"agree": 3, "disagree": 0}, "on_each_pair's_order": {"agree": 0, "disagree": 3}, "mean_difference": -0.0767, "mean_absolute_difference_as_percent_of_the_mean_size": 63.4, "mean_absolute_difference_in_changes_between_members_as_percent_of_their_mean_size": 325.0}}}, {"quantity": "the desorption energy of the lowest adsorbed product found, in eV", "methods_and_checks": ["Plane-wave PAW DFT on slabs in the DFT code, with no zero-point terms. A learned potential proposed the structures, r²SCAN+rVV10 converged them, and any other method is a single point on those. This sort of step hasn't been checked against measurements. In a related check of 14 measured bonds of H, O, Cl and I atoms to metals, r²SCAN+rVV10 overbound by a mean 12% (28% in the four with a halogen), where RPBE erred by 5%. RPBE has no dispersion term, so can put a state that dispersion binds, as it does a large adsorbed molecule, far too high. The methods' agreement is therefore also counted without it."], "members": [{"member": "Mo on Mo(110)", "note": "No minimum of the adsorbed product was found."}, {"member": "Ru on Ru(0001)", "note": "Its own record lists a doubt.", "r²SCAN+rVV10": 3.89, "rev-vdW-DF2": 3.36, "RPBE": 1.77}, {"member": "Ru on Ru(10-10)", "note": "Its own record lists a doubt.", "r²SCAN+rVV10": 4.95, "rev-vdW-DF2": 4.43, "RPBE": 2.66}, {"member": "W on W(110)", "note": "Its own record lists a doubt. One of its adsorbed product's ligands still sits in a hollow of the terrace.", "r²SCAN+rVV10": 5.71, "rev-vdW-DF2": 4.88, "RPBE": 3.34}], "agreement": {"margin": 0.03, "all methods but RPBE": {"on_each_member's_sign": {"agree": 3, "disagree": 0}, "on_each_pair's_order": {"agree": 3, "disagree": 0}}, "all methods": {"on_each_member's_sign": {"agree": 3, "disagree": 0}, "on_each_pair's_order": {"agree": 3, "disagree": 0}}, "rev-vdW-DF2 against r²SCAN+rVV10": {"on_each_member's_sign": {"agree": 3, "disagree": 0}, "on_each_pair's_order": {"agree": 3, "disagree": 0}, "mean_difference": -0.627, "mean_absolute_difference_as_percent_of_the_mean_size": 12.9, "mean_absolute_difference_in_changes_between_members_as_percent_of_their_mean_size": 17.0}, "RPBE against r²SCAN+rVV10": {"on_each_member's_sign": {"agree": 3, "disagree": 0}, "on_each_pair's_order": {"agree": 3, "disagree": 0}, "mean_difference": -2.26, "mean_absolute_difference_as_percent_of_the_mean_size": 46.6, "mean_absolute_difference_in_changes_between_members_as_percent_of_their_mean_size": 13.7}}}, {"quantity": "the reaction energy, to the product in the gas, in eV", "methods_and_checks": ["Plane-wave PAW DFT on slabs in the DFT code, with no zero-point terms. A learned potential proposed the structures, r²SCAN+rVV10 converged them, and any other method is a single point on those. This sort of step hasn't been checked against measurements. In a related check of 14 measured bonds of H, O, Cl and I atoms to metals, r²SCAN+rVV10 overbound by a mean 12% (28% in the four with a halogen), where RPBE erred by 5%. RPBE has no dispersion term, so can put a state that dispersion binds, as it does a large adsorbed molecule, far too high. The methods' agreement is therefore also counted without it."], "members": [{"member": "Mo on Mo(110)", "note": "Its value was withheld."}, {"member": "Ru on Ru(0001)", "note": "Its own record lists a doubt. It counts from a form of the surface 0.12 eV below the prepared one.", "r²SCAN+rVV10": 3.41, "rev-vdW-DF2": 3.03, "RPBE": 1.53}, {"member": "Ru on Ru(10-10)", "note": "Its own record lists a doubt.", "r²SCAN+rVV10": 4.67, "rev-vdW-DF2": 4.03, "RPBE": 1.97}, {"member": "W on W(110)", "note": "Its own record lists a doubt. It counts from a form of the surface 0.29 eV below the prepared one. One of its adsorbed product's ligands still sits in a hollow of the terrace.", "r²SCAN+rVV10": 5.35, "rev-vdW-DF2": 4.52, "RPBE": 2.92}], "agreement": {"margin": 0.03, "all methods but RPBE": {"on_each_member's_sign": {"agree": 3, "disagree": 0}, "on_each_pair's_order": {"agree": 3, "disagree": 0}}, "all methods": {"on_each_member's_sign": {"agree": 3, "disagree": 0}, "on_each_pair's_order": {"agree": 3, "disagree": 0}}, "rev-vdW-DF2 against r²SCAN+rVV10": {"on_each_member's_sign": {"agree": 3, "disagree": 0}, "on_each_pair's_order": {"agree": 3, "disagree": 0}, "mean_difference": -0.617, "mean_absolute_difference_as_percent_of_the_mean_size": 13.8, "mean_absolute_difference_in_changes_between_members_as_percent_of_their_mean_size": 23.2}, "RPBE against r²SCAN+rVV10": {"on_each_member's_sign": {"agree": 3, "disagree": 0}, "on_each_pair's_order": {"agree": 3, "disagree": 0}, "mean_difference": -2.34, "mean_absolute_difference_as_percent_of_the_mean_size": 52.2, "mean_absolute_difference_in_changes_between_members_as_percent_of_their_mean_size": 42.3}}}]}